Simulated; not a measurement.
{"formula": "TiV(PO4)3", "space_group": "R3c", "property": "piezoelectric response", "method": {"name": "r²SCAN, from the Berry phases and stresses of strained cells, the Born charges and the vibrations at Γ, at 0 K", "program": "dft", "known_error": "In our tests of r²SCAN on three crystals like wurtzite, d₃₃ was 2 to 20% from the measured one, and a soft crystal's coefficients, or those whose electrons' and atoms' parts largely cancel, can be much further off."}, "notes": ["The remaining notes are on the crystal's structure and ground state.", "The gap in r²SCAN is typically 20 to 30% too narrow, by our tests."], "values": {"largest_longitudinal_e_C_per_m2": null, "largest_longitudinal_d_pC_per_N": null, "largest_shear_d_pC_per_N": null, "size_of_hydrostatic_d_pC_per_N": null, "largest_longitudinal_g_mV_m_per_N": null, "largest_thickness_coupling_k2_percent": null, "largest_shear_thickness_coupling_k2_percent": null, "largest_clamped_film_e31f_C_per_m2": null, "largest_harvesting_figure_GPa": null, "e_C_per_m2": null, "d_pC_per_N": null}, "structure": {"cell": {"a": 8.473, "c": 21.513}, "sites": [["Ti", "6a", 0, 0, 0.0005], ["V", "6a", 0, 0, 0.2225], ["P", "18b", 0.0567, 0.3834, 0.2784], ["O", "18b", 0.0215, 0.1936, 0.5539], ["O", "18b", 0.0417, 0.1936, 0.2698], ["O", "18b", 0.1538, 0.4681, 0.6194], ["O", "18b", 0.1751, 0.4681, 0.3362]], "relaxed_in": "r²SCAN", "starting_structure": "a calculated one from the Materials Project"}, "ground_state": {"method": "r²SCAN", "program": "dft", "energy_above_hull_meV_per_atom": 34, "magnetic_order": "none"}, "notes_on_the_results": {"notes": ["No reliable coefficients were found. The lowest vibration at Γ has a frequency of 17i cm⁻¹, which is within its error of zero, so the calculation can't tell whether the crystal would distort. That vibration's kinetic energy is 98% O."]}, "run_times": {"this_property": ["r²SCAN DFPT Γ-point phonons, permittivity and Born charges with their ground state (34 atoms, 50 k-points, further k-points of its own for the field's response): 3.8 min on 16 vCPUs (Intel Xeon).", "r²SCAN DFPT Γ-point phonons with their ground state (34 atoms, 5×5×5 k-mesh): 7.6 min on 16 vCPUs (Intel Xeon).", "Together these used 3.0 vCPU-hours."]}}